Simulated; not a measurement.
{"formula": "Ti2Ta3Mo4", "space_group": "P-3m1", "property": "Bader charges", "method": {"name": "r²SCAN, with Bader's analysis of the density", "program": "our DFT code", "known_error": "In our tests on over 100 crystals, our DFT code's and VASP's mean charges of an element differed by 0.01 e in the median, and by about 0.3 e at most, in perchlorates, where our DFT code's match a calculation with all the electrons."}, "notes": ["Sites are numbered by element in the order of the structure's list, and are given only where an element's atoms differ by 0.05 e or more.", "A Bader charge is not an oxidation state: in a salt it's usually smaller, and in an alloy it also counts how the atoms share the space.", "Our own script averages the atoms' charges, and gives any maximum of the density on a bond between two like atoms of a non-metal or metalloid to those atoms.", "Electrons between the atoms, as in an electride, count as an atom's unless the density has a maximum there.", "The values leave out spin–orbit coupling."], "values": {"mean_charges_e": {"Ti": 1.2, "Ta": 0.19, "Mo": -0.75}, "charges_of_unlike_sites_e": {"Ta1": 0.29, "Ta2": 0.14, "Mo1": -0.7, "Mo2": -0.79}, "mean_basin_volumes_Å3": {"Ti": 10.3, "Ta": 17.2, "Mo": 19.0}}, "structure": {"cell": {"a": 4.568, "c": 8.208}, "sites": [["Ti", "2d", "1/3", "2/3", 0.2161], ["Ta", "1a", 0, 0, 0], ["Ta", "2d", "1/3", "2/3", 0.5702], ["Mo", "2c", 0, 0, 0.3392], ["Mo", "2d", "1/3", "2/3", 0.891]], "relaxed_in": "r²SCAN", "starting_structure": "a calculated one from the Alexandria database"}, "ground_state": {"method": "r²SCAN", "program": "our DFT code", "energy_above_hull_meV_per_atom": 46, "magnetic_order": "none"}, "run_times": {"this_property": ["Our DFT code, r²SCAN single point with Bader charges (9 atoms, 726 k-points): 46 s on 4 vCPUs (AMD EPYC)."]}}